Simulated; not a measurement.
{"formula": "In3GaSn2", "space_group": "Cmmm", "property": "relaxed structure and formation energy", "method": {"name": "r²SCAN", "program": "dft", "known_error": "On alloys and other crystals with few anions or none in our tests, it missed measured formation enthalpies by 0.05 eV per atom and volumes by 1.5% on average. Its competing phases and elements may have used any of our builds. Put on one zero, their energies agreed within 0.13 meV per atom in nine of ten, but about one magnetic run in fifty ended in another state."}, "notes": ["The values with spin–orbit coupling rest on a further run, with no atom moved. All the others leave it out.", "The hull is built from a list of measured and predicted phases of these elements, in the same method. Most of those were relaxed by a learned potential and then loosely by DFT, which in a few left the potential's cell as it was.", "The states at the Fermi level are averaged over about 0.1 eV.", "A label such as In1 counts that element's sites, in the structure's order.", "The formation energy is relative to tetragonal In, α-Ga and grey Sn.", "Our list of phases has no other structure of this formula, so none was compared.", "r²SCAN puts grey tin, the reference for Sn, about 0.1 eV per atom too far below white tin, the metal (against the real difference in Mehl et al., arXiv:2010.07168). So a metal's formation energy can be about 0.1 eV too high for each Sn atom, as our fit to measured intermetallics also finds, with a wide scatter. That changes its energy above the hull only where elemental Sn is a competing phase."], "caution": "Some of these results are doubtful; see the notes after them.", "structure": {"cell": {"a": 3.682, "b": 19.52, "c": 4.462}, "sites": [["In", "2a", 0, 0, 0], ["In", "4i", 0, 0.3138, 0], ["Ga", "2c", 0.5, 0, 0.5], ["Sn", "4j", 0, 0.1238, 0.5]], "relaxed_in": "r²SCAN", "before_relaxation": {"source": "a calculated one from the Alexandria database", "space_group": "Cmmm", "cell": {"a": 3.46, "b": 16.663, "c": 5.449}, "sites": [["In", "2a", 0, 0, 0], ["In", "4i", 0, 0.3339, 0], ["Ga", "2c", 0.5, 0, 0.5], ["Sn", "4j", 0, 0.159, 0.5]]}}, "values": {"formation_energy_eV_per_atom": 0.106, "energy_above_hull_meV_per_atom": 106, "cohesive_energy_eV_per_atom": 2.65, "band_gap_eV": 0.0, "states_at_fermi_level_per_eV_per_atom": 0.44, "unenhanced_sommerfeld_coefficient_mJ_per_K2_per_mol_of_atoms": 1.04, "density_g_per_cm3": 6.75, "volume_Å3_per_atom": 26.72, "magnetic_order": "none", "formation_energy_with_spin_orbit_eV_per_atom": 0.106, "band_gap_with_spin_orbit_eV": 0.0, "states_at_fermi_level_with_spin_orbit_per_eV_per_atom": 0.44, "dimensions_of_bonding": 3, "is_polar": false, "nearest_neighbours_Å": {"In–Ga": 2.89, "Ga–Sn": 3.04, "In–In": 3.1}, "neighbours": {"In1": "4 Ga at 2.89 Å and 4 Sn at 3.29 Å", "In2": "2 In at 3.10 Å and 4 Sn at 3.14 Å", "Ga": "4 In at 2.89 Å and 4 Sn at 3.04 Å", "Sn": "2 Ga at 3.04 Å and 6 In (4 at 3.14 and 2 at 3.29 Å)"}, "shortest_distances_of_other_pairs_Å": {"Ga–Ga": 3.68, "Sn–Sn": 3.68}, "lowest_mixture_of_other_formulas": [{"formula": "In", "share_of_atoms": 0.5}, {"formula": "Sn", "share_of_atoms": 0.333}, {"formula": "Ga", "share_of_atoms": 0.167}], "energy_above_that_mixture_meV_per_atom": 106}, "notes_on_the_results": {"notes": ["DFT reaches this structure both by itself and after a learned potential has taken the relaxation's first steps. No distortion of lower symmetry was looked for, except any that an order of spins or orbitals brings, so the crystal may be unstable against one.", "The crystal's relaxation moved far from the starting structure.", "No lower state came from starting with parallel or opposed spins."]}, "run_times": {"relaxation_and_ground_state": ["The learned potential PET-MAD, first guess at the structure, which DFT may not use (6 atoms): 16 s on 4 vCPUs (AMD EPYC).", "r²SCAN single point, 13 runs: from 7 s (6 atoms, 200 k-points, light settings) to 27 s (12 atoms, 100 k-points, spin-polarised, light settings) on 4 vCPUs (AMD EPYC), summing to 3.1 min.", "r²SCAN single point, 2 runs (12 atoms, spin-polarised, light settings): 9 s (144 k-points) and 11 s (100 k-points) on 16 vCPUs (AMD EPYC).", "r²SCAN relaxation, 4 runs (6 atoms): from 9 s (288 k-points, 6 steps) to 27 s (336 k-points, 15 steps) on 16 vCPUs (AMD EPYC), summing to 75 s.", "r²SCAN relaxation, 2 runs (6 atoms, 135 k-points): 17 s (5 steps) and 23 s (10 steps) on 4 vCPUs (AMD EPYC).", "r²SCAN single point with band energies (6 atoms, 336 k-points, bands at 239 k-points): 8 s on 16 vCPUs (AMD EPYC).", "r²SCAN single point with density of states (6 atoms, 189 k-points, 1,512-point k-mesh for the density of states): 9 s on 16 vCPUs (AMD EPYC).", "r²SCAN+SOC single point with density of states (6 atoms, 189 k-points, 1,512-point k-mesh for the density of states): 18 s on 16 vCPUs (AMD EPYC).", "Together these used 51 vCPU-minutes."]}}